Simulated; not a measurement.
{"formula": "CuInSe2", "space_group": "I-42d", "property": "the elastic constants, and the bulk, shear and Young's moduli", "method": {"name": "small strains, starting from the crystal as relaxed in vdW-DF-cx", "program": "VASP 6.6.1", "run_in": "vdW-DF-cx", "as_run": ["VASP strained the relaxed crystal, in vdW-DF-cx."], "in_general": "The cell is strained slightly along each independent direction, its atoms are relaxed, and the elastic constants are read from the stresses, in the ground state's own method and magnetic order. The moduli are Hill's means for a dense polycrystal at 0 K. They say how a perfect crystal gives at first, and nothing of when it yields or breaks. Our DFT code, VASP or ABINIT gives the forces and stresses, and our own scripts fit the constants to them. Outside our DFT code they also relax the atoms, and they correct VASP's stress for its cutoff."}, "notes": ["VASP strained the relaxed crystal, in vdW-DF-cx."], "values": {"bulk_modulus_in_GPa": 60, "shear_modulus_in_GPa": 21, "Young's_modulus_in_GPa": 55}, "structure": {"cell": {"a": 5.791, "c": 11.663}, "sites": [["Cu", "4a", 0, 0, 0], ["In", "4b", 0, 0, 0.5], ["Se", "8d", 0.2169, 0.25, 0.125]], "relaxed_in": "vdW-DF-cx", "starting_structure": "a measured one from the Crystallography Open Database"}, "notes_on_the_results": {"notes": ["Elastic constants in GPa (atoms relaxed under strains of about 2%, x along a and y in the plane of a and b): C₁₁ = 76.0, C₁₂ = 52.4, C₁₃ = 52.5, C₃₃ = 77.3, C₄₄ = 29.5, C₆₆ = 29.4.", "A polycrystal, by Hill's mean: bulk modulus 60.5 GPa, shear modulus 20.5 GPa, Young's modulus 55.3 GPa, Poisson's ratio 0.35."]}, "run_times": {"this_calculation": ["The learned potential PET-OMat, finite-difference Hessian to precondition DFT's relaxation, 4 runs (8 atoms): 8 to 9 s each on 4 vCPUs, summing to 34 s.", "VASP, vdW-DF-cx relaxation in a fixed cell for the elastic constants, 4 runs (8 atoms, 12×12×12 k-mesh, 3 steps): 10 to 34 min each on 16 vCPUs (AMD EPYC), summing to 88 min.", "Together these used 24 vCPU-hours."]}}